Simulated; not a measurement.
{"formula": "CsGdCdS3", "space_group": "Cmcm", "property": "refractive index and optical absorption", "method": {"name": "r²SCAN+rVV10 by independent particles, moved to HSE06's gap, without excitons, local fields, phonons or spin–orbit coupling", "program": "dft", "known_error": "We have no test on magnets, and in our tests on 54 other crystals with direct gaps over 1.2 eV, it missed the refractive index measured below the gap by 3% on average."}, "notes": ["In a magnet one shift for all transitions is crude, and those within an ion's own shell, which colour many such crystals, are missing. r²SCAN+rVV10 misplaces the f levels of Gd, so the transitions from or to them are unreliable.", "The onsets share the error of HSE06's gap. In our tests on 150 semiconductors to which it gave 1 to 4 eV, HSE06 missed the measured gap by 0.3 eV on average, and was up to about 1 eV too narrow in ionic ones.", "The remaining notes are on the crystal's structure and ground state.", "The gap in r²SCAN+rVV10 is typically 20 to 30% too narrow, by our tests.", "r²SCAN+rVV10 can choose the wrong magnetic order, or give one to a crystal that really has none."], "structure": {"cell": {"a": 4.149, "b": 15.3, "c": 10.797}, "sites": [["Cs", "4c", 0, 0.2613, 0.25], ["Gd", "4a", 0, 0, 0], ["Cd", "4c", 0, 0.5443, 0.25], ["S", "4c", 0, 0.9452, 0.25], ["S", "8f", 0, 0.3813, 0.5461]], "relaxed_in": "r²SCAN+rVV10", "starting_structure": "a calculated one, made by putting other elements into a structure from the Materials Project or the Crystallography Open Database and relaxing it with the learned potential PET-OMat"}, "values": {"refractive_index_at_long_wavelengths": 2.18, "electronic_permittivity": 4.74, "refractive_index_at_589_nm": 2.27, "refractive_index_at_589_nm_by_polarisation": {"along a": 2.3, "along b": 2.19, "along c": 2.32}, "birefringence_at_long_wavelengths": 0.105, "birefringence_at_589_nm": 0.127, "abbe_number": 17, "onset_of_direct_absorption_at_1_per_μm_eV": 3.89, "onset_above_band_gap_eV": 0.13, "onset_of_direct_absorption_at_10_per_μm_eV": 4.0, "direct_absorption_at_589_nm_per_μm": 0, "efficiency_of_an_ideal_solar_cell_0.5_μm_thick_by_direct_absorption_percent": 0.1}, "ground_state": {"method": "r²SCAN+rVV10", "program": "dft", "energy_above_hull_meV_per_atom": 9, "magnetic_order": "antiferromagnetic"}, "notes_on_the_results": {"notes": ["Every transition is moved up by 0.71 eV, which makes the least direct gap 3.78 eV, as in HSE06. The band gap in HSE06 is 3.76 eV, and without phonons nothing is absorbed between the two.", "The transition across r²SCAN+rVV10's least direct gap is forbidden or nearly so: its Kane energy 2|p|²/m is under 0.01 eV. The first transition at that point whose mean Kane energy is 1 eV or more lies 0.13 eV higher.", "The polarisations' onsets lie close together: their spread, from where one reaches 1 per μm to where all do, is 0.02 eV.", "Up to 11 eV, the mean ε₂, smoothed by 0.1 eV, has peaks of 6.1 at 5.1 eV, 7.2 at 5.9 eV and 6.4 at 6.6 eV."]}, "run_times": {"this_property": ["HSE06 single point with band energies (24 atoms, 8 k-points, bands at 6 k-points, spin-polarised): 69 s on 32 vCPUs (Intel Xeon).", "r²SCAN+rVV10 single point with independent-particle optics (24 atoms, 72 k-points, 299 bands, k·p interpolation between the k-points, spin-polarised): 2.7 min on 16 vCPUs (AMD EPYC).", "r²SCAN+rVV10 single point with independent-particle optics (24 atoms, 72 k-points, 1 k-point for the optics, 100 empty bands, spin-polarised): 59 s on 16 vCPUs (AMD EPYC).", "Together these used 96 vCPU-minutes."]}}